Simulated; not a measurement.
{"formula": "Zr2NbRu3", "space_group": "Cmmm", "property": "Mössbauer parameters", "of": {"nucleus": "99Ru"}, "method": {"name": "r²SCAN", "program": "dft", "known_error": "In our tests its isomer shifts missed 11 measured ones by 0.06 mm/s on average, of a range of 1.9."}, "notes": ["The parameters are for atoms at rest. Velocities are for the γ ray of 89.4 keV. The coupling is eQVzz, for the excited level's tabulated quadrupole moment Q of +231 mb (Stone, IAEA, INDC(NDS)-0833, 2021). A site's number counts its element's sites in the structure's order.", "The isomer shift is against Ru metal, from the density at the nucleus by a straight line that is fitted to the measured shifts of 11 sites. Four of those are complex ions, which we calculated in salts of our own choice. We haven't compared this nucleus's calculated couplings with measured ones."], "structure": {"cell": {"a": 4.568, "b": 13.665, "c": 3.22}, "sites": [["Zr", "4i", 0, 0.335, 0], ["Nb", "2a", 0, 0, 0], ["Ru", "2c", 0.5, 0, 0.5], ["Ru", "4j", 0, 0.1626, 0.5]], "relaxed_in": "r²SCAN", "starting_structure": "a calculated one from the Alexandria database"}, "values": {"sites": {"Ru1": {"isomer_shift_mm_per_s": -0.03, "quadrupole_coupling_mm_per_s": -0.23, "Vzz_1e21_V_per_m2": -2.98, "asymmetry": 0.24, "Vzz_axis": "along a"}, "Ru2": {"isomer_shift_mm_per_s": -0.03, "quadrupole_coupling_mm_per_s": 0.08, "Vzz_1e21_V_per_m2": 0.99, "asymmetry": 0.17, "Vzz_axis": "along a"}}, "mean_isomer_shift_mm_per_s": -0.03}, "ground_state": {"method": "r²SCAN", "program": "dft", "energy_above_hull_meV_per_atom": 38, "magnetic_order": "none"}, "notes_on_the_results": {"notes": ["At Ru2, a coarser mesh of k-points changes the quadrupole coupling by 0.01 mm/s.", "By Löwdin's projections, Ru1's d orbitals hold 7.37 electrons, and dxy + dx²−y² − (dxz + dyz)/2 − dz² is +0.06, with z along the axis of Vzz; Ru2's d orbitals hold 7.40 electrons, and dxy + dx²−y² − (dxz + dyz)/2 − dz² is −0.04, with z along the axis of Vzz. These counts move charge from anions to cations, so they compare only between sites with like neighbours, and to about 0.03 electron. A positive imbalance makes Vzz more positive, but uneven p orbitals, which aren't counted, often outweigh it."]}, "run_times": {"this_property": ["r²SCAN single point with electric field gradients (6 atoms, 3,900 k-points): 18 s on 16 vCPUs (AMD EPYC).", "r²SCAN single point with electric field gradients (6 atoms, 1,920 k-points): 30 s on 4 vCPUs (AMD EPYC).", "r²SCAN single point (6 atoms, 864 k-points): 19 s on 4 vCPUs (AMD EPYC).", "Together these used 8.1 vCPU-minutes."]}}